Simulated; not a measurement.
{"fragment": "H", "formula": "H", "covered_by": "dmbd*, 2 in the cell, or 1.2 a nm²", "abbreviations": {"dmbd": "2,3-dimethylbutadiene, C6H10"}, "face": "CsCl-type RuSi(110)", "about": "Part of a network of reactions for the thermal atomic layer deposition of RuSi on itself. The slab was cut from the crystal at rev-vdW-DF2's lattice (a = 2.931 Å), and is 6.3 Å thick, with its lowest 50% of atoms held and Ru and Si outermost. In rev-vdW-DF2 it had the lowest surface energy of 8 endings of 5 low-index faces that aren't polar, each in its smallest cell, at chemical potentials midway between those of the film's equilibria with its two neighbouring solids. In rev-vdW-DF2's tests of this slab with Cl, CO and an adatom, a finer k-mesh than the energies' moved an energy of adsorption by up to 0.03 eV (1.5%), a wider cell (where the site was the same) by 0.02 eV (1.1%), and more held layers by 0.04 eV (2.2%), where the percentages are of those energies' mean size. The film is taken to be this form of the crystal, though it may grow in another, or be amorphous.", "method": "Plane-wave PAW DFT in our DFT code. rev-vdW-DF2 made the structures and vibrations, from starts that learned potentials proposed, and r²SCAN+rVV10, optB88-vdW and RPBE are single points on those structures. optB88-vdW is close kin to rev-vdW-DF2, so their agreement shows little. RPBE has no dispersion, so it binds large fragments too weakly, to the slab and to each other. A star marks what is adsorbed. Energies are electronic, with no zero-point energy unless they say so. PET-MAD ran with D3 dispersion. The slab is Ru56Si56, with its lowest 56 atoms held, in a cell of 1.70 nm² by 22.5 Å, with a dipole correction. Its k-mesh is 2×2 shifted for structures and 3×3 for energies, which are extrapolated from a Gaussian smearing of 0.2 eV. Each energy had a search for lower electronic states. rev-vdW-DF2's also tested for a magnet, and the other methods have spin only where it found one. In a bond or a structure the slab's atoms are marked (s) and the layer's (l), and z is from the slab's highest atom under the layer alone. Atoms count as bonded within 1.22 times the sum of their covalent radii plus 0.1 Å, and hollows of different stacking aren't told apart. Wavenumbers are with the slab held still, so by the reduced mass the stretch of a bond to one of its atoms is too low, by up to about half where that atom is much the lighter. The layer is held still too, so the stretch of a heavy atom's bond to one of its light atoms can be several times too low. The layer's copies are spectators, and whatever the equation names is added to them. Every structure has that same count, which stay whole on the slab but are arranged anew, and its energy is taken against the layer alone, as its own search arranged it, which needn't be the lowest way. What is added can squeeze the spectators into the rest of a small cell, which can cost more than on a wide face at this coverage. Only a metal atom that is added, bare or in a complex, may bond to spectators, and not if one of its ligands is their like. Any other bond to one counts as another species, and so as another step. Whether such a layer would form, or last at a process's temperature, isn't tested here.", "the_layer_alone_in_rev-vdW-DF2": {"copies_by_their_bonds": {"C to 1 Ru (×4)": 2}}, "known_errors": ["Against 9 binding energies of H, O and small molecules on Ru, Rh and Ir, derived from measurements, the mean absolute error was 0.33 eV (29% of the mean size) in rev-vdW-DF2, 0.49 (43%) in r²SCAN+rVV10, 0.33 (29%) in optB88-vdW and 0.29 (25%) in RPBE. In rev-vdW-DF2, all of them were too strong. RPBE's error is mostly that of NH₃ and two alkanes, which it binds too weakly or not at all. In rev-vdW-DF2, 7 differences between them of over 0.2 eV (0.61 on average) were 25% off, and 100% had the right sign. So rev-vdW-DF2 missed our pass mark (0.2 eV and 25%, with differences under 50% off and 85% right in sign). Trends between faces are barely tested. No measured case had a halogen, a precursor or a large ligand, or was on Mo or a compound.", "That check is of clean faces. Among spectators only two values were checked, water's binding among O on Ru and CO's barrier to burning among O on Rh (with 0.44 of a layer, against the measured 0.5), and the mean absolute error was 0.18 eV (20% of the mean size) in rev-vdW-DF2, 0.33 (37%) in r²SCAN+rVV10, 0.18 (21%) in optB88-vdW and 0.27 (30%) in RPBE. These are too few for a pass.", "A lower arrangement may exist. A fragment that is no step's reactant has seldom had such a start.", "Of 161 random states and tops on covered faces, a search twice as long from another seed found one lower by over 0.1 eV for 29 (18%), by 1.12 eV at most, and only a higher one for 25. It found one for 1 of the 2 that had none.", "In 14 random cases with no spin in the narrower cells, VASP's r²SCAN+rVV10 gave the saddles' heights over their two ends within 0.008 eV of this program's on average (1.0% of their mean size), and 0.04 eV at worst."], "search": "The learned potential PET-MAD relaxed 56 starts, and then 32 changes to the lowest. Another learned potential relaxed the lowest again. DFT relaxed 4 of the proposed structures.", "reaction": "0.5 H2(g) → H*", "its_energy_eV": {"covered": {"rev-vdW-DF2": -0.31, "r²SCAN+rVV10": -0.38, "optB88-vdW": -0.26, "RPBE": -0.24, "range": "0.14 eV, 47% of their mean size (0.12 eV without RPBE)", "signs": "agree"}, "clean": {"rev-vdW-DF2": -0.22, "r²SCAN+rVV10": -0.28, "optB88-vdW": -0.19, "RPBE": -0.09}}, "rise_from_the_clean_face_eV": {"rev-vdW-DF2": -0.09, "r²SCAN+rVV10": -0.1, "optB88-vdW": -0.07, "RPBE": -0.15, "range": "0.08 eV, 78% of their mean size (0.03 eV without RPBE)", "signs": "agree"}, "in_rev-vdW-DF2": {"bonded": "H to 1 Ru", "bonded_on_the_clean_face": "H to 1 Ru", "bonds_to_the_slab_Å": {"H1–Ru(s)": [1.65]}, "bader_charge_e": -0.2, "work_function_eV": {"the_layer_alone": 4.12, "with_it": 4.11}, "wavenumbers_cm-1": "304 561 1818", "to_the_nearest_spectators_Å": ["H1–H(l) 2.37", "H1–H(l) 2.59"], "structure_Å": "H1 0.00 0.00 1.48; Ru(s) 0.06 0.06 -0.17; H(l) 2.04 0.64 2.49; H(l) 1.16 -2.19 2.24"}, "notes": ["Some of the clean face's values are from a cell of another width."], "run_times": ["a search for a fragment's layers with the learned potential PET-MAD (256 atoms): 8,240 s on 16 vCPUs (AMD EPYC).", "anneals by molecular dynamics, and relaxations with a learned potential, and not DFT (144 atoms): 32 s on one shared H100.", "relaxations with a learned potential, and not DFT, 2 runs (144 to 145 atoms): 2 s each on one shared H100.", "rev-vdW-DF2 relaxation of a slab in our DFT code, 9 runs (144 to 145 atoms): 184 to 450 s each on 16 vCPUs (AMD EPYC).", "rev-vdW-DF2 single point on a slab in our DFT code, with a search for lower electronic states, 4 runs (144 to 145 atoms): 48 to 611 s each on 16 vCPUs (AMD EPYC).", "a search for a fragment's poses with the learned potential PET-MAD (113 atoms): 124 s on 16 vCPUs (Intel Xeon).", "a search for a fragment's poses among spectators with the learned potential PET-MAD (145 atoms): 409 s on 16 vCPUs (AMD EPYC).", "r²SCAN+rVV10 single point on a slab in our DFT code, with a search for lower electronic states, 2 runs (144 to 145 atoms): 279 to 311 s each on 16 vCPUs (AMD EPYC).", "optB88-vdW single point on a slab in our DFT code, with a search for lower electronic states, 2 runs (144 to 145 atoms): 114 to 124 s each on 16 vCPUs (AMD EPYC).", "RPBE single point on a slab in our DFT code, with a search for lower electronic states, 2 runs (144 to 145 atoms): 77 to 106 s each on 16 vCPUs (AMD EPYC).", "rev-vdW-DF2 force constants of an adsorbate by finite differences in our DFT code (145 atoms): 203 s on 16 vCPUs (AMD EPYC)."]}